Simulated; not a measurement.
{"formula": "BaAu2GeSeS3", "space_group": "P1", "property": "refractive index and optical absorption", "method": {"name": "r²SCAN+rVV10 by independent particles, moved to HSE06's gap, without excitons, local fields, phonons or spin–orbit coupling", "program": "dft", "known_error": "In our tests on 54 crystals with direct gaps over 1.2 eV, it missed the refractive index measured below the gap by 3% on average, while Abbe numbers were about a quarter too high, and absorption near the edge was often only half the measured."}, "notes": ["If p, d or f levels of Au form a band edge, spin–orbit coupling mixes them, which can brighten a weak or forbidden transition, though not one that parity forbids, and can shrink the spread between polarisations.", "The onsets share the error of HSE06's gap. In our tests on 150 semiconductors to which it gave 1 to 4 eV, HSE06 missed the measured gap by 0.3 eV on average, and was up to about 1 eV too narrow in ionic ones.", "Coordinates of k are in the reciprocal axes of the conventional cell."], "caution": "Some of these results are doubtful; see the notes after them.", "values": {"refractive_index_at_long_wavelengths": 2.59, "electronic_permittivity": 6.69, "refractive_index_at_589_nm": 2.81, "refractive_index_at_589_nm_by_polarisation": {"at 48° from b": 2.7, "at 64° from c": 2.84, "at 21° from a": 2.9}, "birefringence_at_long_wavelengths": 0.167, "birefringence_at_589_nm": 0.199, "abbe_number": null, "onset_of_direct_absorption_at_1_per_μm_eV": 2.61, "onset_above_band_gap_eV": 1.12, "onset_of_direct_absorption_at_10_per_μm_eV": 3.06, "direct_absorption_at_589_nm_per_μm": 0.35, "efficiency_of_an_ideal_solar_cell_0.5_μm_thick_by_direct_absorption_percent": 11.4}, "structure": {"cell": {"a": 6.446, "b": 6.433, "c": 6.47, "alpha": 77.91, "beta": 59.81, "gamma": 61.16}, "sites": [["Ba", "1a", 0, 0, 0], ["Au", "1a", 0.4932, 0.3255, 0.6812], ["Au", "1a", 0.5015, 0.6955, 0.3339], ["Ge", "1a", 0.9923, 0.502, 0.512], ["Se", "1a", 0.3791, 0.4968, 0.1607], ["S", "1a", 0.0283, 0.5038, 0.8389], ["S", "1a", 0.6373, 0.8373, 0.5223], ["S", "1a", 0.9596, 0.1734, 0.5017]], "relaxed_in": "r²SCAN+rVV10", "starting_structure": "a calculated one from the Open Quantum Materials Database"}, "ground_state": {"method": "r²SCAN+rVV10", "program": "dft", "energy_above_hull_meV_per_atom": 32, "magnetic_order": "none"}, "notes_on_the_results": {"notes": ["Every transition is moved up by 0.51 eV, which makes the least direct gap 1.57 eV, as in HSE06. The band gap in HSE06 is 1.49 eV, and without phonons nothing is absorbed between the two.", "The transition across r²SCAN+rVV10's least direct gap, at the zone-boundary point k = (0, 0.5, −0.5), is weak: its Kane energy 2|p|²/m is 0.13 eV, as a mean over polarisations. The first transition at that point whose mean Kane energy is 1 eV or more lies 1.48 eV higher.", "Direct absorption that is under 1 per μm, but can still matter in a thick piece, begins at the least direct gap of 1.57 eV.", "Some polarisation reaches 1 per μm at 2.47 eV, and at 2.65 eV all of them do, a spread of 0.18 eV. The first polarisation lies at 39° from c and the last at 40° from a, 69° apart.", "Up to 9 eV, the mean ε₂, smoothed, has peaks of 7.6 at 4.8 eV and 8.2 at 6.3 eV.", "Light of 589 nm lies above the direct gap, so the index there is the real part of a complex one, which we haven't tested and which can change fast with the wavelength. The mean index rises by 0.2382 from 656 to 486 nm, for an Abbe number of 7.6, which doesn't count, since the crystal absorbs at or near those wavelengths.", "Sunlight (AM1.5G) offers 29.4 mA/cm² above the band gap of 1.49 eV, of which a film 500 nm thick on a mirror, with no reflection at its front, absorbs 10.6 by direct transitions. With only the radiative loss of a perfect absorber with that gap, a film's efficiency would be 11.4%.", "Spin–orbit coupling, which is left out, narrows the band gap by 0.05 eV, but hardly changes the least direct one.", "The remaining notes are on the crystal's structure and ground state.", "At its size, the gap in r²SCAN+rVV10 is typically 20 to 40% too narrow, by our tests, and can be under half the real one."]}, "run_times": {"this_property": ["HSE06 single point with band energies (8 atoms, 80 k-points, bands at 2 k-points): 34 s on 16 vCPUs (AMD EPYC).", "r²SCAN+rVV10 single point with independent-particle optics, 2 runs (8 atoms, 180 k-points): 25 s (1 k-point for the optics, 18 empty bands) and 2.3 min (43 empty bands) on 16 vCPUs (AMD EPYC).", "Together these used 53 vCPU-minutes."]}}